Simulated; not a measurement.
{"formula": "Na3Co(CO3)2Cl", "space_group": "Fd-3", "property": "band gap and magnetic moments under pressure", "method": {"name": "r²SCAN+U (U = 2.3 eV on Co), from cells of slightly less and more volume with the shape and atoms relaxed, at 0 K", "program": "dft", "known_error": "In our tests of r²SCAN on nine mostly stiff crystals without moments, the gap's dE/d ln V was on average 1.0 eV from the measured one and its dE/dP 7 meV per GPa, though a soft crystal's error per GPa can be many times that, and those tests say nothing of a magnet's slopes."}, "notes": ["The remaining notes are on the crystal's structure and ground state.", "In our tests on oxides, the gap in r²SCAN with a U missed measured ones by 0.5 eV on average, and was about as often too wide as too narrow.", "r²SCAN+U can choose the wrong magnetic order, or give one to a crystal that really has none."], "caution": "Some of these results are doubtful; see the notes after them.", "structure": {"origin_choice": 2, "cell": {"a": 13.982}, "sites": [["Na", "48f", 0.4011, 0.125, 0.125], ["Co", "16c", 0, 0, 0], ["C", "32e", 0.2177, 0.2177, 0.2177], ["O", "96g", 0.0172, 0.1025, 0.2753], ["Cl", "16d", 0.5, 0.5, 0.5]], "relaxed_in": "r²SCAN+U (U = 2.3 eV on Co)", "starting_structure": "a measured one from the Crystallography Open Database"}, "values": {"gap_slope_with_pressure_meV_per_GPa": 12.1, "gap_slope_with_log_volume_eV": -0.66, "least_direct_gap_slope_with_log_volume_eV": -0.77, "log_moment_slope_with_log_volume": -0.01, "hydrostatic_bulk_modulus_GPa": 55.1}, "ground_state": {"method": "r²SCAN+U", "program": "dft", "energy_above_hull_meV_per_atom": 0, "band_gap_eV": 3.35, "magnetic_order": "ferromagnetic", "kind_of_order_is_decided_in_this_method": false}, "notes_on_the_results": {"notes": ["With 2% less and more volume (steps of 0.02 in ln V), and the shape and atoms relaxed, in the same magnetic order, the pressure changes by +1.15 and −1.06 GPa, which is a bulk modulus of 55.1 GPa.", "The r²SCAN+U gap changes by +12 meV when squeezed and by −15 meV when stretched, so dE/d ln V is −0.66 eV and dE/dP is 12.1 meV per GPa.", "The least direct gap changes by +14 meV when squeezed and by −17 meV when stretched, so its dE/d ln V is −0.77 eV and its dE/dP is 13.9 meV per GPa.", "The integral of the spin density's size, which is 0.23 μB per atom, changes by +0.02% when squeezed and by −0.02% when stretched, so d ln m/d ln V is −0.01. The net moment doesn't change.", "A slope of under 1 eV in the volume is within the method's error, so even its sign is unsure.", "The remaining notes are on the crystal's structure and ground state.", "The magnetic order is undecided, since the lowest states are too close to rank with confidence."]}, "run_times": {"this_property": ["r²SCAN+U relaxation in a fixed cell, 3 runs (52 atoms, 4×4×4 k-mesh, spin-polarised): from 44 s (5 steps) to 85 s (2 steps) on 16 vCPUs, summing to 3.0 min.", "r²SCAN+U single point with band energies, 3 runs (52 atoms, 4×4×4 k-mesh, bands at 13 k-points, spin-polarised): 22 to 34 s each on 16 vCPUs, summing to 82 s.", "Together these used 70 vCPU-minutes."]}}